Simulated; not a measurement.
{"material": "amorphous SiO₂/largely crystalline HfO₂ with an oxide layer of 50% Ge and 50% Sr", "family": "dipole layers between amorphous silica and largely crystalline hafnia", "design": {"dopant": "Ge", "codopant": "Sr", "share": 50}, "added_cations_1e14_per_cm2": {"Ge": 3.63, "Sr": 3.63}, "method": "Learned potentials made this structure. NEP89 quenched the two films, and PET-MAD relaxed them, and then, with every mass set to 25 u, melted the middle of the stack at 5000 K, held it at 3200 K for 4.5 ps, cooled it to 1400 K in 9 ps and then to 100 K, and relaxed it. r²SCAN at 500 eV (PAW, Γ point, dipole correction) then relaxed it for up to 12 steps, towards 0.12 eV/Å. Atoms tagged 0 stayed where the potentials put them, and those tagged 2 moved as one body. The undoped stacks' and crystalline oxides' values were calculated beforehand in the DFT code, with the same PAW files. A threshold shift is the vacuum step of a blank, which is the same stack with a layer of HfO₂, less this stack's.", "check_against_measurements": "This method missed its check: for six elements, differences between mean shifts were 0.32 V off, where 0.25 was allowed and predicting no change gives 0.44. That supports a large change's direction, and not its size. The other quantities are unchecked. No measured shift was compared for Ge. Measured with Sr alone, in other stacks: the most negative of five caps of unknown dose (Kirsch et al., Applied Physics Letters, 2008), whose shifts were 0.25 to 0.6 V in size (Sivasubramani et al., VLSI Symposium 2007).", "limits": "There is no silicon channel, gate metal or fixed charge, and the layer was put at the interface by hand. The potentials have no explicit long-range electrostatics. PET-MAD's energies favour large dipoles more than r²SCAN's do, so it probably exaggerates differences between layers. The slab's free faces can set its gap. The melt's height is fixed by an assumed volume for each oxide, which the added thickness mostly repeats.", "note": "This is one small glass. Its step scatters from glass to glass by 0.6 to 1.2 V, depending on the layer, so only the mean of many is a prediction. A state's shares are as the DFT code divides it among the atoms, and another division would give other shares.", "zero_of_the_shifts": "The blank only adds HfO₂ to HfO₂, which should shift nothing, yet its vacuum step lies 0.26 ± 0.05 V from that of the stack with no layer, for an unknown cause. So the zero of these shifts is unsure by about that much, and those from the blank were mostly more negative than the measured ones.", "threshold_shift_of_all_cells_V": {"mean": -0.64, "standard_error": 0.074, "cells": 128, "mean_from_the_stack_with_no_layer": -0.375}, "r2SCAN": {"vacuum_step_hafnia_less_silica_eV": -0.539, "slab_gap_eV": 4.035, "highest_filled_state_shares": {"O": 0.94, "Si": 0.0, "Hf": 0.04, "Ge": 0.01, "Sr": 0.0}, "lowest_empty_state_shares": {"O": 0.65, "Si": 0.05, "Hf": 0.09, "Ge": 0.12, "Sr": 0.09}, "threshold_shift_V": -0.756, "largest_force_left_eV_per_angstrom": 0.102, "dopants": {"Ge": {"effective_coordination_number": 3.97, "oxygen_bond_angstrom": 1.753, "share_of_its_oxygens_on_Si": 0.07, "share_of_its_oxygens_on_Hf": 0.71}, "Sr": {"effective_coordination_number": 5.22, "oxygen_bond_angstrom": 2.525, "share_of_its_oxygens_on_Si": 0.59, "share_of_its_oxygens_on_Hf": 0.35}}, "Si_O_Si_bridges": 45, "oxygens_on_one_Si": 6, "O_O_bonds": 0}, "structure_from_the_learned_potentials": {"cell_angstrom": [10.5, 10.5, 29.0], "elements": "O O Si O O O O Si O O O Si O O O Si O Si Si O O O O O O O Si O Si Si O O O Si O O Si O Si O Si O O O O Si O O Si O Si O O O O Si O O Si O O Si Si O O Si Si O Si Si O O O O Hf O O O O O O O O O Hf Hf O Hf Hf O O Hf O Hf O O O Hf O Hf Hf O O O O O O Hf Hf O O O Hf Hf O O Hf O Hf O O Hf O O O Hf O O O O Hf Hf O Hf O O O Hf O O O O Hf Hf Ge O O Ge O O O Sr O Ge O Ge O O O O Sr O Sr Sr", "tags": "10001001100001100100101100100110101011111001100111110011100001001111001122121112221222121112211211212121222122111212121122221221111222112111212111111111111111111111", "positions_angstrom": [[6.332, 9.055, 9.939], [10.329, 9.98, 5.482], [3.38, 1.358, 6.185], [6.757, 5.049, 8.378], [0.961, 9.253, 9.878], [6.169, 8.656, 5.681], [4.841, 9.188, 7.864], [3.871, 7.786, 13.176], [6.386, 4.476, 12.849], [3.032, 5.545, 5.256], [8.821, 7.913, 5.558], [7.364, 7.682, 6.225], [7.902, 3.769, 6.41], [8.533, 7.538, 10.09], [3.408, 2.085, 10.612], [0.332, 0.782, 6.3], [10.494, 8.426, 7.59], [4.228, 2.057, 9.19], [10.331, 9.633, 8.679], [9.469, 2.91, 8.406], [10.241, 2.802, 10.89], [4.723, 3.605, 9.006], [5.684, 5.657, 10.59], [5.371, 0.902, 9.377], [10.488, 4.592, 6.702], [1.016, 7.548, 5.291], [9.962, 3.833, 9.67], [3.54, 8.05, 5.919], [9.413, 3.357, 6.845], [6.297, 5.932, 12.057], [1.536, 0.371, 14.902], [0.295, 0.471, 7.903], [0.141, 1.481, 13.069], [10.304, 8.426, 5.96], [2.849, 7.916, 11.813], [1.853, 0.997, 5.864], [2.232, 9.212, 10.939], [7.813, 6.466, 12.201], [3.828, 2.524, 12.149], [8.139, 2.405, 12.585], [1.578, 0.752, 13.309], [9.912, 2.078, 5.978], [6.963, 6.157, 5.921], [6.801, 3.312, 10.526], [0.85, 4.584, 9.19], [3.625, 4.202, 6.023], [1.872, 6.428, 7.422], [4.383, 9.135, 13.881], [7.724, 8.575, 9.226], [3.597, 9.648, 10.14], [5.992, 4.397, 9.615], [1.734, 10.153, 12.162], [3.558, 1.579, 7.792], [3.666, 2.724, 5.333], [3.624, 4.041, 12.512], [5.006, 9.812, 9.344], [5.425, 2.077, 12.446], [4.324, 0.111, 5.718], [2.386, 6.914, 5.938], [5.187, 4.408, 6.39], [7.48, 7.823, 7.824], [9.073, 6.432, 11.108], [4.714, 9.126, 6.262], [2.556, 3.998, 7.246], [2.596, 7.234, 16.585], [9.752, 2.656, 12.424], [6.708, 3.024, 12.122], [2.945, 1.642, 13.228], [6.7, 4.818, 6.767], [1.29, 4.928, 7.658], [10.145, 4.047, 13.177], [8.778, 9.826, 9.1], [6.273, 5.644, 23.679], [1.023, 8.398, 21.919], [2.768, 3.401, 18.32], [1.014, 5.67, 21.727], [9.567, 7.064, 19.856], [1.406, 1.946, 17.709], [7.551, 4.797, 17.762], [4.527, 8.4, 21.907], [4.525, 0.424, 21.722], [6.273, 0.394, 23.675], [4.391, 2.077, 17.959], [2.77, 5.645, 23.673], [9.775, 9.518, 22.216], [8.021, 1.681, 23.312], [2.635, 4.478, 20.051], [8.022, 6.93, 23.309], [0.958, 0.777, 19.548], [2.702, 1.868, 19.857], [6.656, 7.081, 19.438], [4.523, 1.682, 23.306], [4.521, 3.148, 21.916], [4.358, 0.701, 19.591], [6.369, 4.479, 20.059], [9.772, 8.082, 23.744], [6.369, 10.036, 16.275], [8.134, 0.773, 19.653], [6.27, 8.085, 23.731], [4.796, 5.992, 19.582], [4.522, 6.934, 23.3], [3.248, 6.593, 14.016], [6.27, 2.835, 23.74], [9.788, 1.8, 19.725], [1.018, 3.145, 21.916], [9.77, 5.64, 23.679], [8.029, 8.394, 21.918], [9.7, 8.542, 18.484], [9.768, 4.264, 22.209], [9.769, 2.833, 23.736], [8.71, 7.256, 17.206], [9.841, 4.591, 20.075], [8.147, 5.645, 19.65], [2.769, 4.266, 22.209], [9.823, 9.787, 20.126], [2.776, 8.084, 23.73], [2.896, 8.295, 18.338], [9.776, 0.392, 23.688], [0.226, 1.094, 16.272], [2.953, 6.945, 19.823], [2.77, 2.834, 23.736], [2.776, 9.517, 22.205], [8.028, 0.419, 21.731], [4.524, 5.67, 21.723], [4.696, 7.399, 18.094], [1.021, 1.681, 23.308], [2.777, 0.393, 23.673], [6.219, 1.786, 19.756], [4.3, 9.891, 17.942], [6.009, 9.734, 19.985], [6.154, 3.142, 18.245], [6.273, 4.266, 22.21], [8.019, 3.141, 21.916], [1.02, 6.932, 23.308], [8.865, 0.52, 15.606], [0.387, 10.159, 17.767], [8.02, 5.669, 21.727], [0.98, 5.965, 19.685], [4.62, 4.579, 18.178], [2.668, 9.78, 19.938], [1.018, 0.423, 21.727], [0.985, 7.663, 18.493], [6.279, 9.517, 22.205], [6.149, 8.809, 18.231], [1.949, 5.659, 16.369], [5.39, 7.071, 12.751], [10.254, 2.957, 15.769], [7.756, 6.0, 16.468], [7.848, 1.846, 17.853], [0.724, 5.646, 15.077], [1.266, 4.993, 17.904], [4.788, 4.905, 14.851], [8.014, 9.725, 18.309], [10.003, 4.403, 14.919], [10.446, 6.765, 11.739], [7.365, 1.039, 16.34], [2.922, 4.197, 16.185], [6.202, 2.342, 15.989], [9.003, 4.992, 10.275], [6.361, 6.726, 15.764], [6.762, 8.576, 14.293], [8.456, 5.153, 15.099], [4.159, 0.587, 15.659], [1.722, 5.565, 12.506]]}, "structure_after_r2SCAN": {"cell_angstrom": [10.5, 10.5, 29.0], "elements": "O O Si O O O O Si O O O Si O O O Si O Si Si O O O O O O O Si O Si Si O O O Si O O Si O Si O Si O O O O Si O O Si O Si O O O O Si O O Si O O Si Si O O Si Si O Si Si O O O O Hf O O O O O O O O O Hf Hf O Hf Hf O O Hf O Hf O O O Hf O Hf Hf O O O O O O Hf Hf O O O Hf Hf O O Hf O Hf O O Hf O O O Hf O O O O Hf Hf O Hf O O O Hf O O O O Hf Hf Ge O O Ge O O O Sr O Ge O Ge O O O O Sr O Sr Sr", "tags": "10001001100001100100101100100110101011111001100111110011100001001111001122121112221222121112211211212121222122111212121122221221111222112111212111111111111111111111", "positions_angstrom": [[6.32, 9.054, 9.934], [10.329, 9.98, 5.482], [3.38, 1.358, 6.185], [6.757, 5.049, 8.378], [0.961, 9.208, 9.834], [6.169, 8.656, 5.681], [4.841, 9.188, 7.864], [3.746, 7.614, 13.123], [6.299, 4.318, 12.811], [3.032, 5.545, 5.256], [8.821, 7.913, 5.558], [7.364, 7.682, 6.225], [7.902, 3.769, 6.41], [8.438, 7.468, 10.113], [3.294, 2.053, 10.541], [0.332, 0.782, 6.3], [10.494, 8.426, 7.59], [4.206, 2.058, 9.187], [10.331, 9.633, 8.679], [9.469, 2.91, 8.406], [10.2, 2.717, 10.828], [4.723, 3.605, 9.006], [5.663, 5.603, 10.588], [5.339, 0.895, 9.396], [10.488, 4.592, 6.702], [1.016, 7.548, 5.291], [9.956, 3.819, 9.672], [3.54, 8.05, 5.919], [9.413, 3.357, 6.845], [6.223, 5.802, 12.087], [1.331, 0.22, 14.815], [0.295, 0.471, 7.903], [0.001, 1.297, 12.93], [10.304, 8.426, 5.96], [2.807, 7.759, 11.7], [1.853, 0.997, 5.864], [2.216, 9.097, 10.904], [7.728, 6.362, 12.234], [3.702, 2.423, 12.097], [8.019, 2.188, 12.473], [1.444, 0.61, 13.235], [9.912, 2.078, 5.978], [6.963, 6.157, 5.921], [6.797, 3.254, 10.474], [0.841, 4.582, 9.19], [3.625, 4.202, 6.023], [1.872, 6.428, 7.422], [4.232, 8.974, 13.812], [7.709, 8.55, 9.243], [3.586, 9.602, 10.147], [6.0, 4.373, 9.605], [1.673, 9.971, 12.149], [3.558, 1.579, 7.792], [3.666, 2.724, 5.333], [3.501, 3.931, 12.489], [4.988, 9.801, 9.354], [5.301, 1.966, 12.318], [4.324, 0.111, 5.718], [2.386, 6.914, 5.938], [5.187, 4.408, 6.39], [7.48, 7.823, 7.824], [8.996, 6.394, 11.159], [4.714, 9.126, 6.262], [2.556, 3.998, 7.246], [2.201, 7.038, 16.466], [9.621, 2.496, 12.324], [6.613, 2.889, 12.049], [2.8, 1.522, 13.146], [6.7, 4.818, 6.767], [1.29, 4.928, 7.658], [9.937, 3.895, 13.078], [8.785, 9.785, 9.132], [5.847, 5.366, 23.549], [0.597, 8.12, 21.788], [2.37, 3.154, 18.194], [0.589, 5.393, 21.597], [9.134, 6.8, 19.659], [1.003, 1.715, 17.595], [7.174, 4.564, 17.637], [4.101, 8.122, 21.776], [4.1, 0.147, 21.591], [5.848, 0.116, 23.544], [4.009, 1.832, 17.828], [2.345, 5.368, 23.543], [9.35, 9.24, 22.086], [7.596, 1.403, 23.181], [2.199, 4.204, 19.919], [7.596, 6.652, 23.178], [0.559, 0.515, 19.429], [2.308, 1.608, 19.724], [6.266, 6.818, 19.291], [4.097, 1.405, 23.175], [4.096, 2.871, 21.786], [3.961, 0.446, 19.473], [5.952, 4.207, 19.926], [9.347, 7.805, 23.613], [6.041, 9.837, 16.193], [7.742, 0.503, 19.539], [5.845, 7.808, 23.6], [4.394, 5.741, 19.456], [4.097, 6.657, 23.17], [3.061, 6.442, 13.942], [5.845, 2.557, 23.61], [9.392, 1.533, 19.614], [0.593, 2.868, 21.785], [9.344, 5.363, 23.549], [7.603, 8.117, 21.788], [9.321, 8.3, 18.319], [9.342, 3.987, 22.078], [9.344, 2.555, 23.606], [8.391, 7.082, 16.94], [9.429, 4.331, 19.944], [7.737, 5.376, 19.543], [2.344, 3.988, 22.078], [9.429, 9.521, 19.986], [2.35, 7.807, 23.6], [2.504, 8.044, 18.235], [9.35, 0.115, 23.557], [-0.084, 0.863, 16.13], [2.549, 6.673, 19.698], [2.344, 2.556, 23.605], [2.35, 9.24, 22.074], [7.603, 0.141, 21.6], [4.098, 5.392, 21.593], [4.296, 7.144, 17.982], [0.595, 1.404, 23.177], [2.352, 0.116, 23.542], [5.818, 1.523, 19.642], [3.915, 9.643, 17.823], [5.594, 9.461, 19.871], [5.754, 2.893, 18.152], [5.847, 3.989, 22.08], [7.594, 2.864, 21.786], [0.594, 6.654, 23.177], [8.526, 0.33, 15.481], [0.012, 9.914, 17.611], [7.594, 5.392, 21.596], [0.566, 5.706, 19.555], [4.214, 4.334, 18.058], [2.26, 9.524, 19.82], [0.592, 0.145, 21.596], [0.598, 7.414, 18.396], [5.854, 9.24, 22.075], [5.747, 8.557, 18.118], [1.613, 5.446, 16.263], [5.272, 6.897, 12.769], [9.984, 2.72, 15.59], [7.428, 5.759, 16.347], [7.457, 1.612, 17.749], [0.402, 5.476, 14.965], [0.88, 4.756, 17.763], [4.525, 4.657, 14.793], [7.611, 9.452, 18.211], [9.715, 4.206, 14.818], [10.338, 6.795, 11.818], [7.022, 0.846, 16.214], [2.566, 3.98, 16.038], [5.849, 2.126, 15.826], [9.006, 4.961, 10.306], [6.03, 6.484, 15.654], [6.633, 8.403, 14.307], [8.13, 4.862, 15.008], [3.863, 0.358, 15.58], [1.548, 5.419, 12.472]]}, "run_times": ["melt and quench of 2 cells with the learned potential PET-MAD, 64 runs (164 atoms): 3,518 to 6,139 s each on 4 vCPUs (AMD EPYC).", "r²SCAN relaxation, 128 runs (164 atoms): 112 to 991 s each on 16 vCPUs (AMD EPYC, Intel Xeon).", "HSE06 single point, 4 runs (164 atoms): 433 to 729 s each on 16 vCPUs (AMD EPYC, Intel Xeon)."]}